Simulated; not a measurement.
{"formula": "AgBi2SbS6", "space_group": "R3", "property": "spin–orbit splittings at the band edges", "method": {"name": "r²SCAN with spin–orbit coupling", "program": "dft", "known_error": "In our tests on 11 semiconductors with no atom heavier than tellurium, r²SCAN's split-off energies were typically 5% under the measured ones (in Carrier and Wei, arXiv:cond-mat/0403409), while its gaps are usually too narrow, and its spin splittings have had only one test against measurement (Sakano et al., arXiv:1205.3005)."}, "notes": ["The bands, and so the gap, were made self-consistent with spin–orbit coupling, with no atom moved.", "Coordinates of k are in the reciprocal axes of the conventional cell.", "The remaining notes are on the crystal's structure and ground state.", "r²SCAN+rVV10 puts Cu's and Ag's filled d levels too high, so such a compound's gap is typically 0.6 to 1.1 eV too narrow, and can close."], "structure": {"cell": {"a": 6.931, "c": 17.429}, "sites": [["Ag", "3a", 0, 0, 0], ["Bi", "3a", 0, 0, 0.2288], ["Bi", "3a", 0, 0, 0.7499], ["Sb", "3a", 0, 0, 0.4355], ["S", "9b", 0.0057, 0.4038, 0.1815], ["S", "9b", 0.0588, 0.6799, 0.0072]], "relaxed_in": "r²SCAN+rVV10", "starting_structure": "a calculated one from the Alexandria database"}, "values": {"r²SCAN_gap_without_the_coupling_eV": 0.85, "r²SCAN_gap_with_the_coupling_eV": 0.8, "valence_top_at": "near k = (0.02, 0.29, 0.29)", "conduction_bottom_at": "near k = (0, 0.08, 0.04)", "valence_spin_splitting_meV": 29, "conduction_spin_splitting_meV": 36, "conduction_spin_splitting_coefficient_α_eV_Å": 0.2}, "ground_state": {"method": "r²SCAN+rVV10", "program": "dft", "energy_above_hull_meV_per_atom": 69, "magnetic_order": "none"}, "notes_on_the_results": {"notes": ["Without the coupling, neither edge is a threefold level that lies clear of the other bands, so no split-off energy is given.", "Spins at the valence edge: the band's two branches lie 29 meV apart. The edge is a valley away from the k-points at which time reversal makes them meet, so it has no linear coefficient. Of such points the band comes nearest to the edge at the zone-boundary point k = (0, 0.5, 1), 173 meV lower, near which its branches part by 2αk, with α of 0.12 eV Å roughly across [3 1 1] and under 0.05 along it.", "Spins at the conduction edge: the band's two branches lie 36 meV apart. The edge lies 0.088 Å⁻¹ from Γ, where time reversal makes them meet, and 7.9 meV lower than the band there. Near Γ they part by 2αk, with a linear coefficient α of 0.20 eV Å across [0 0 1] and next to nothing along it. The spins circle round the point at right angles to k, in Rashba's pattern. Their component along any one axis makes up at most 50% of their squared length, with each direction of k weighted by its splitting squared. Rashba's pattern makes up 100% of the spins' squared length, with the same weights."]}, "run_times": {"this_property": ["r²SCAN single point, 2 runs (10 atoms): 5 s (50 k-points) and 19 s (162 k-points) on 4 vCPUs (AMD EPYC).", "r²SCAN single point with band energies (10 atoms, 98 k-points, bands at 91 k-points): 14 s on 16 vCPUs (AMD EPYC).", "r²SCAN single point with band energies, 2 runs (10 atoms, 98 k-points): 11 s (bands at 33 k-points) and 15 s (bands at 45 k-points) on 4 vCPUs (AMD EPYC).", "r²SCAN+SOC single point with band energies (10 atoms, 4×4×4 k-mesh, with a search for the band edges over many further k-points): 25 s on 16 vCPUs (AMD EPYC).", "Together these used 14 vCPU-minutes."]}}